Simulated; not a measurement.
{"material": "amorphous Sb₃₃Ge₃₂S₃₅", "nominal_atomic_percent": {"Ge": 32.0, "S": 35.0, "Sb": 33.0}, "how_its_cells_were_made": "A learned potential (a NEP) cooled 6 melts of about 100 atoms (starting temperature 1200 K) at 0.7 K/ps, under 0.3 GPa, and another, PET-MAD, annealed them. VASP, in r²SCAN+rVV10 without spin, then relaxed each glass's atoms and volume at 0 K. The melts were cooled under a load, which was chosen to bring six trial glasses near their measured densities. So fast a quench leaves more disorder than a real glass has, and the composition may really crystallise or unmix.", "cell": "Number 5 of 6. One cell's values scatter about the glass's.", "atoms_in_the_cell": {"Ge": 31, "S": 34, "Sb": 32}, "structure": {"method": "A learned potential's quench, last relaxed in r²SCAN+rVV10 by our DFT code.", "cubic_cell_side_angstrom": 13.898, "positions_angstrom": {"Ge": [[1.39, 6.27, 9.48], [6.57, 10.03, 11.56], [6.11, 7.46, 13.75], [1.2, 1.85, 12.23], [10.02, 11.98, 5.62], [9.09, 13.05, 2.11], [9.27, 4.75, 12.07], [6.83, 10.69, 3.38], [13.21, 9.35, 10.1], [2.7, 1.89, 2.97], [8.62, 10.0, 4.96], [5.85, 0.23, 3.03], [5.89, 12.46, 9.14], [4.55, 7.11, 1.67], [8.08, 6.25, 5.48], [5.16, 8.79, 3.42], [13.84, 3.65, 1.3], [4.07, 5.29, 11.9], [12.83, 11.79, 2.78], [5.87, 6.78, 4.63], [10.31, 1.79, 0.13], [10.19, 3.36, 5.94], [3.98, 8.44, 7.09], [2.4, 8.52, 12.09], [1.11, 9.8, 8.56], [9.34, 0.49, 8.28], [4.79, 3.62, 10.13], [11.07, 13.3, 3.76], [11.51, 11.49, 7.58], [0.84, 12.65, 1.21], [11.29, 3.59, 3.71]], "S": [[3.92, 12.1, 8.15], [3.04, 0.64, 12.53], [1.05, 2.8, 10.24], [6.14, 0.78, 8.86], [5.21, 13.75, 0.94], [6.87, 9.64, 6.42], [10.73, 12.77, 9.27], [7.95, 0.95, 3.1], [4.66, 1.8, 4.1], [6.28, 9.1, 9.59], [13.87, 10.64, 4.52], [7.56, 11.48, 1.44], [8.32, 13.09, 6.58], [2.55, 11.2, 2.0], [2.51, 3.02, 6.96], [4.57, 6.29, 6.4], [13.36, 0.66, 12.93], [5.59, 12.33, 4.36], [11.4, 10.3, 1.84], [1.54, 7.82, 7.54], [1.44, 3.67, 13.47], [6.06, 12.23, 11.39], [0.13, 7.54, 11.21], [0.46, 10.86, 13.36], [5.35, 5.38, 2.89], [1.34, 0.21, 3.77], [5.05, 9.34, 13.04], [3.34, 9.08, 4.74], [11.03, 1.51, 6.94], [13.06, 6.88, 3.1], [9.56, 13.58, 13.87], [6.29, 6.0, 12.09], [3.44, 7.06, 10.44], [8.17, 8.02, 0.54]], "Sb": [[0.83, 12.92, 10.09], [7.57, 3.59, 5.62], [7.79, 10.79, 8.35], [12.18, 1.63, 2.11], [11.99, 4.6, 11.76], [8.32, 3.53, 0.38], [12.88, 9.02, 0.38], [12.26, 5.66, 0.57], [8.84, 2.96, 10.06], [2.25, 6.71, 0.38], [0.95, 8.42, 2.39], [4.0, 1.95, 0.53], [9.84, 5.23, 2.13], [11.49, 1.76, 11.63], [10.0, 7.74, 4.37], [11.0, 9.07, 8.66], [6.44, 1.72, 11.16], [10.89, 5.1, 7.91], [0.26, 12.05, 7.37], [13.41, 4.81, 4.88], [2.37, 11.53, 4.4], [0.06, 2.73, 7.07], [6.89, 4.24, 8.41], [1.73, 4.4, 3.14], [8.43, 6.62, 8.21], [11.99, 7.4, 6.49], [9.75, 7.13, 10.93], [13.31, 0.53, 5.45], [12.69, 11.56, 11.6], [3.05, 1.81, 9.05], [9.01, 9.41, 12.61], [2.92, 10.91, 10.14]]}}, "density": {"method": "The volume that VASP's r²SCAN+rVV10 gave after the learned potential's quench.", "known_error": "It was about 4% under the measured density in 32 chalcogenide glasses and films.", "g_per_cm3": 4.48}, "thermal_conductivity": {"method": "Calculated by the harmonic theory of Allen and Feldman, in r²SCAN+rVV10 without spin, by our plane-wave PAW DFT code. That relaxed the cell's atoms again at its volume, to 0.003 eV/Å, and found its force constants by perturbation theory, at 300 eV and Γ. They were interpolated to 4×4×4 wavevectors. The long-ranged forces of the Born charges are left out in this cell, where the filled and empty levels at that k-point, which may be a defect's, lie within 0.5 eV, and the levels there are smeared by 0.05 eV. A mode's diffusivity sums its couplings to the others by the heat flux, and we gave that sum's delta function a Gaussian's standard deviation of 0.48 meV, which is four spacings of the lower half of the modes. The modes have Bose–Einstein statistics, and the structure is frozen at every temperature. Anharmonicity, the long free paths of sound waves, any electrons' heat and a film's interfaces are left out.", "known_error": "It usually reads low, and it failed its check on changes. For about 35 chalcogenide glasses and films at room temperature, it gave a median of about 0.75 of the measured value, and 0.6 to 1.15 for eight in ten. Most bulk selenides read about 0.7, as did Ge₂Sb₂Te₅, the best-measured film, while one laboratory's films and two Te-rich glasses mostly read high. It followed the changes among bulk Ge–Ga–Se glasses, but among like tellurides it did worse than assuming none. Other temperatures are unchecked, and many such glasses soften or crystallise below 600 K.", "at_300_k_w_per_m_k": 0.174, "along_x_y_and_z_at_300_k_w_per_m_k": [0.176, 0.167, 0.179], "by_temperature_w_per_m_k": {"100 K": 0.154, "150 K": 0.165, "200 K": 0.17, "250 K": 0.173, "300 K": 0.174, "400 K": 0.176, "500 K": 0.176, "600 K": 0.177}}, "run_times": ["r²SCAN+rVV10 relaxation, perturbation theory and Allen–Feldman sums in our DFT code (97 atoms): 579 s on 16 vCPUs (AMD EPYC)."]}